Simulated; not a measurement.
{"formula": "Sc2SeS", "space_group": "P6_3/mmc", "property": "optical response and colour of a metal", "method": {"name": "r²SCAN", "program": "dft", "known_error": "In our tests on 21 metals, its reflectance near 633 nm missed the measured one by 4 percentage points in the median, but by 19 to 28 in copper, TiN and AuAl₂, and in an earlier test by 38 in VN."}, "notes": ["The spectrum is that of independent particles, without local fields or spin–orbit coupling. The free electrons' damping isn't calculated, but taken as 0.1 eV. The transitions between bands are smeared by 0.1 eV, and their lifetimes, which would smooth peaks and dips, are left out.", "A reflectance is a flat surface's at normal incidence, and the colour is that of its mirror reflection in daylight. They and ε are means over polarisations. The film is free-standing and has that mean ε, and the sunlight is AM1.5G. The sphere is far smaller than the wavelength, and a value for a range is a mean over photon energy. The dip is the lowest clear local minimum from 390 to 750 nm, and its place is only rough.", "The lowest plasmon is taken as the first energy at which ε₁ rises through zero with an ε₂ under 2, or under 5 if that zero is sharp. The strongest peak of energy loss can lie far higher. Over 8 eV ε₁ often grazes zero, so the plasmon can be many eV wide, and another zero could have counted. Its energy hasn't been tested against measurement."], "caution": "The crystal's structure or ground state is in some doubt; see the notes after the results.", "structure": {"cell": {"a": 3.722, "c": 12.607}, "sites": [["Sc", "4f", "1/3", "2/3", 0.6101], ["Se", "2c", "1/3", "2/3", 0.25], ["S", "2a", 0, 0, 0]], "relaxed_in": "r²SCAN", "starting_structure": "a guess, made by putting other elements into another crystal's structure, and relaxing or resizing it with learned potentials"}, "values": {"unscreened_plasma_energy_of_free_electrons_eV": 2.62, "least_unscreened_plasma_energy_over_polarisations_eV": 1.68, "polarisation_of_plasmon_and_onset": "across c", "lowest_plasmon_eV": 19.48, "interband_onset_eV": null, "reflectance_percent": {"450 nm": 33, "550 nm": 54, "633 nm": 60, "650 nm": 61}, "permittivity_at_633_nm": {"ε1": -7.7, "ε2": 12}, "dip_in_reflectance": {"wavelength_nm": 390, "reflectance_percent": 14}, "interband_ε2": {"0.5 eV": 62, "0.75 eV": 49, "1 eV": 28, "1.25 eV": 15, "1.5 eV": 14, "2 eV": 10, "3 eV": 2.5, "5 eV": 6.3}, "plasmonic_quality_−ε1/ε2_at_633_nm": 0.67, "colour_CIELAB": {"L*": 78, "a*": -3, "b*": 23, "C*": 23}, "sunlight_absorbed_by_an_opaque_piece_percent": 43, "daylight_through_a_10_nm_film_percent": 48, "width_of_hyperbolic_range_eV": 0.0, "absorption_of_a_small_sphere_in_water_um2_per_um3": {"400 to 700 nm": 38, "700 to 1350 nm": 7.0}, "mean_interband_ε2_from_800_to_2500_nm": 32}, "ground_state": {"method": "r²SCAN", "program": "dft", "energy_above_hull_meV_per_atom": 0, "magnetic_order": "none"}, "notes_on_the_results": {"notes": ["The free electrons' plasma energy is 2.62 eV (3.0 across c and 1.7 along c). The plasmon is given for light polarised across c, where the crystal conducts best. That polarisation's ε₁ first rises through zero at 2.81 eV, but with an ε₂ of 2.7 that is too damped to count as a plasmon. With such a loss a zero counts only if its width is under a fifth of its energy, and this one's width is 1.01 eV. The lowest zero that is sharp, or has little loss, is the plasmon at 19.48 eV. By axis, the lowest plasmons are: none under 8 eV (a zero at 2.81 eV is too damped) across c and 3.01 eV (a zero at 0.21 eV is too damped) along c.", "For light polarised across c, the ε₂ of the transitions between bands is already over 1 at 0.3 eV, the lowest energy that is looked at, so no onset is given. A clear window, in which it stays under 1 just above the plasmon, is looked for only where the plasmon lies under 5 eV.", "At 633 nm, by axis, ε is −4.8 + 6.5i across c and −14 + 22i along c. Depending on the polarisation, it reflects 56% across c and 69% along c, a contrast of 13 points.", "Between 0.5 and 5 eV, a small sphere of it in water absorbs with its most prominent peak at 2.60 eV, where its cross-section for each volume is 54 μm² per μm³ and ε is −1.1 + 3.4i for the polarisation that absorbs most. The sphere's plasmon needs ε₁ near −3.5 and a small ε₂.", "From 0.3 eV, the lowest energy that is looked at, to 1.76 eV, ε₁ is negative for one polarisation and positive for another, and that is the widest of several such stretches. But to count as hyperbolic it has to be larger in size than ε₂ in both, and no such range is 0.05 eV wide. Within that stretch it comes nearest at 1.48 eV, where ε is −9.8 + 10i across c and 13 + 22i along c.", "The remaining notes are on the crystal's structure and ground state.", "Learned potentials relaxed some other structures of this formula and put them higher, and DFT didn't calculate them, so one may still be lower."]}, "run_times": {"this_property": ["r²SCAN single point with independent-particle optics (8 atoms, 576 k-points, 65 empty bands): 20 min on 4 vCPUs (AMD EPYC)."]}}